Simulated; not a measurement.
{"formula": "CuInCr4Te8", "space_group": "F-43m", "property": "magnetic ground state among collinear orders", "method": {"name": "r²SCAN+rVV10", "program": "dft", "known_error": "On metals of V to Ni other than oxides and halides in our tests, it told rightly whether a magnet has a net moment or is an antiferromagnet in 82 of 96, made strong magnets' net moments 14% too large on average, and gave moments to 13 of 22 that have no magnetic order. Its competing phases and elements may have used any of our builds. Put on one zero, their energies agreed within 0.13 meV per atom in nine of ten, but about one magnetic run in fifty ended in another state."}, "notes": ["The moments are spins alone, and a site's is that within a sphere whose radius is about 0.4 of its atom's shortest bond.", "A label such as Te1 counts that element's sites, in the structure's order.", "The values with spin–orbit coupling rest on a further run, with no atom moved and the spins started along c. All the others leave it out.", "The polarisation is averaged over about 0.1 eV.", "Moments that are too large can reverse the polarisation's sign, as they do in iron.", "In our tests, without rVV10, r²SCAN made most magnetic metals' net moments too large, a few by over half. A weak moment can be several times too large, and even a large one may not be real."], "caution": "Some of these results are doubtful; see the notes after them.", "values": {"magnetic_order": "ferromagnetic", "kind_of_order_is_decided_in_this_method": true, "net_moment_μB_per_formula_unit": 11.94, "magnetisation_T": 0.37, "site_moments_μB": {"Cu": -0.1, "Cr": 3.14, "Te1": -0.11, "Te2": -0.15}, "spin_polarisation_at_fermi_level_percent": 55, "with_spin_orbit": {"sizes_of_spin_moments_μB": {"Cr": 3.16}, "net_spin_moment_μB_per_formula_unit": 12.06}, "without_it_on_the_same_k_points": {"sizes_of_spin_moments_μB": {"Cr": 3.14}, "net_spin_moment_μB_per_formula_unit": 11.97}, "list_of_orders": [{"order": "parallel spins", "energy_meV_per_magnetic_atom": 0}, {"order": "spins opposed in none of the Cr–Cr pairs at 3.90 Å, 2/3 at 4.18 Å and 2/3 at 7.00 Å", "energy_meV_per_magnetic_atom": 6.2}, {"order": "spins opposed in 2/3 of the Cr–Cr pairs at 3.90 Å, none at 4.18 Å and 2/3 at 7.00 Å", "energy_meV_per_magnetic_atom": 32}, {"order": "spins opposed in 2/3 of the Cr–Cr pairs at 3.90 Å, 2/3 at 4.18 Å and 1/3 at 7.00 Å", "energy_meV_per_magnetic_atom": 47}]}, "structure": {"cell": {"a": 11.435}, "sites": [["Cu", "4a", 0, 0, 0], ["In", "4c", 0.25, 0.25, 0.25], ["Cr", "16e", 0.6293, 0.6293, 0.6293], ["Te", "16e", 0.3892, 0.3892, 0.3892], ["Te", "16e", 0.8678, 0.8678, 0.8678]], "relaxed_in": "r²SCAN+rVV10", "starting_structure": "a calculated one, made by putting other elements into a structure from the Materials Project or the Crystallography Open Database and relaxing it with the learned potential PET-OMat"}, "ground_state": {"method": "r²SCAN+rVV10", "program": "dft", "energy_above_hull_meV_per_atom": 3}, "notes_on_the_results": {"notes": ["By their coarse meshes of k-points, the list's energies can be several meV off.", "This is the lowest state found from five collinear starts. The list's distances and energies, per Cr, are from rougher runs with fewer k-points, on the structure relaxed from parallel spins. With the full k-points, and relaxed only where that promised a gain, the best other state lies 5.8 meV per Cr higher. The list leaves out further states, from +61 up.", "The ground state's bands, in r²SCAN+rVV10, touch or overlap only slightly, and that functional can close a real gap.", "Spin–orbit coupling takes the ground state's density of states at the Fermi level from 0.06 to 0.10 per eV per atom."]}}